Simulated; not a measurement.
{"step": "Si2H6* → 2 SiH3*", "covered_by": "hfac*, 3 in the cell, or 1.6 a nm²", "abbreviations": {"hfac": "hexafluoroacetylacetonate, C5HO2F6"}, "face": "Ir(211)", "about": "Part of a network of reactions for the thermal atomic layer deposition of Ir on itself. The slab was cut from the crystal at rev-vdW-DF2's lattice (a = 3.859 Å), and is 8.5 Å thick, with its lowest 50% of atoms held. It has (111) terraces three atoms wide, between (100) steps. In rev-vdW-DF2's tests of this slab with Cl, CO and an adatom, a finer k-mesh than the energies' moved an energy of adsorption by up to 0.008 eV (0.4%), a wider cell (where the site was the same) by 0.009 eV (0.5%), and more held layers by 0.02 eV (1.2%), where the percentages are of those energies' mean size.", "method": "Plane-wave PAW DFT in our DFT code. rev-vdW-DF2 made the structures and vibrations, from starts that learned potentials proposed, and r²SCAN+rVV10, optB88-vdW and RPBE are single points on those structures. optB88-vdW is close kin to rev-vdW-DF2, so their agreement shows little. RPBE has no dispersion, so it binds large fragments too weakly, to the slab and to each other. A star marks what is adsorbed. Energies are electronic, with no zero-point energy unless they say so. PET-MAD ran with D3 dispersion. The slab is Ir120, with its lowest 60 atoms held, in a cell of 1.82 nm² by 30 Å, with a dipole correction. Its k-mesh is 2×2 shifted for structures and 2×2 shifted for energies, which are extrapolated from a Gaussian smearing of 0.2 eV. Each energy had a search for lower electronic states. rev-vdW-DF2's also tested for a magnet, and the other methods have spin only where it found one. In a bond or a structure the slab's atoms are marked (s) and the layer's (l), and z is from the slab's highest atom under the layer alone. Atoms count as bonded within 1.22 times the sum of their covalent radii plus 0.1 Å, and hollows of different stacking aren't told apart. Wavenumbers are with the slab held still, so by the reduced mass the stretch of a bond to one of its atoms is too low, by up to about half where that atom is much the lighter. The layer is held still too, so the stretch of a heavy atom's bond to one of its light atoms can be several times too low. The layer's copies are spectators, and whatever the equation names is added to them. Every structure has that same count, which stay whole on the slab but are arranged anew, and its energy is taken against the layer alone, as its own search arranged it, which needn't be the lowest way. What is added can squeeze the spectators into the rest of a small cell, which can cost more than on a wide face at this coverage. Only a metal atom that is added, bare or in a complex, may bond to spectators, and not if one of its ligands is their like. Any other bond to one counts as another species, and so as another step. Whether such a layer would form, or last at a process's temperature, isn't tested here. Each reactant and product is at its lowest found, in a cell of its own with the whole layer. But Si2H6* was sought by landing the free molecule, so a lower form may lie behind a barrier. A path may pass through such a form, and the values still count from the given one.", "the_layer_alone_in_rev-vdW-DF2": {"copies_by_their_bonds": {"C to 1 Ir (×2); O to 1 Ir (×2)": 2, "C to 1 Ir (×2); O to 1 Ir": 1}}, "search": "The learned potential PET-MAD began 36 scans and 80 guesses with the bonds half made, and refined the lowest.", "known_errors": ["Against 15 barriers of small molecules on Ru, Rh, Ir and NiAl, derived from measurements (three are those of functionals that match molecular beams, one of them RPBE), the mean absolute error was 0.41 eV (46% of the mean size) in rev-vdW-DF2, 0.50 (55%) in r²SCAN+rVV10, 0.35 (39%) in optB88-vdW and 0.16 (18%) in RPBE. On average rev-vdW-DF2 put the 7 from the gas 0.56 eV (77%) too low, the 5 splittings on the surface 0.29 eV (31%) too low and the 3 recombinations 0.28 eV (22%) too high. In rev-vdW-DF2, 29 differences between them of over 0.2 eV (0.87 on average) were 58% off, and 86% had the right sign. So rev-vdW-DF2 missed our pass mark (0.2 eV and 25%, with differences under 50% off and 85% right in sign). RPBE met it. Trends between faces are barely tested. No measured case had a halogen, a precursor or a large ligand, or was on Mo or a silicide.", "That check is of clean faces. Among spectators only two values were checked, water's binding among O on Ru and CO's barrier to burning among O on Rh (with 0.44 of a layer, against the measured 0.5), and the mean absolute error was 0.18 eV (20% of the mean size) in rev-vdW-DF2, 0.33 (37%) in r²SCAN+rVV10, 0.18 (21%) in optB88-vdW and 0.27 (30%) in RPBE. These are too few for a pass.", "A lower arrangement may exist. A fragment that is no step's reactant has seldom had such a start.", "Of 161 random states and tops on covered faces, a search twice as long from another seed found one lower by over 0.1 eV for 29 (18%), by 1.12 eV at most, and only a higher one for 25. It found one for 1 of the 2 that had none.", "In 14 random cases with no spin in the narrower cells, VASP's r²SCAN+rVV10 gave the saddles' heights over their two ends within 0.008 eV of this program's on average (1.0% of their mean size), and 0.04 eV at worst."], "outcome": "Its barrier is unknown, which doesn't show that the step is slow. DFT converged no saddle on the lowest proposed path, and gave no sound estimate of its top.", "notes": ["SiH3* has no energy on this layer, as no state was found in which both stay whole, with no bond between them that would count as another species."], "doubts": ["Some of these results are doubtful; see the notes after them."], "notes_on_the_results": {"doubts": ["On PET-MAD 40 of 56 starts of Si2H6* broke up, so it may split where it reaches the slab, as most of those starts put it in a ready hole in the layer. Its state is only the lowest that stayed whole."]}, "run_times": ["a search for a fragment's layers with the learned potential PET-MAD (218 atoms): 7,757 s on 16 vCPUs (AMD EPYC).", "anneals by molecular dynamics, and relaxations with a learned potential, and not DFT (162 atoms): 133 s on one shared H100.", "relaxations with a learned potential, and not DFT (162 atoms): 2 s on one shared H100.", "rev-vdW-DF2 relaxation of a slab in our DFT code, 4 runs (162 atoms): 438 to 728 s each on 16 vCPUs (AMD EPYC).", "rev-vdW-DF2 single point on a slab in our DFT code, with a search for lower electronic states, 2 runs (162 atoms): 292 to 830 s each on 16 vCPUs (AMD EPYC, Intel Xeon).", "a search for a fragment's poses with the learned potential PET-MAD (128 atoms): 726 s on 16 vCPUs (Intel Xeon).", "a search for a fragment's poses among spectators with the learned potential PET-MAD (170 atoms): 1,227 s on 16 vCPUs (AMD EPYC).", "a search for a step's saddles with the learned potential PET-MAD (170 atoms): 9,729 s on 16 vCPUs (Intel Xeon).", "rev-vdW-DF2 search for a saddle and its ends in our DFT code, with the learned potential PET-MAD choosing the steps (170 atoms): 25,161 s on 16 vCPUs (AMD EPYC).", "r²SCAN+rVV10 single point on a slab in our DFT code, with a search for lower electronic states (162 atoms): 440 s on 16 vCPUs (AMD EPYC).", "optB88-vdW single point on a slab in our DFT code, with a search for lower electronic states (162 atoms): 119 s on 16 vCPUs (AMD EPYC).", "RPBE single point on a slab in our DFT code, with a search for lower electronic states (162 atoms): 144 s on 16 vCPUs (AMD EPYC).", "rev-vdW-DF2 relaxation of a held top in our DFT code, with the learned potential PET-MAD choosing the steps (170 atoms): 2,041 s on 16 vCPUs (Intel Xeon)."]}